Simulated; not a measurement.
{"formula": "Sr6Y2Al4O15", "space_group": "C2", "property": "Seebeck coefficient against doping and temperature", "of": {"carriers": "holes"}, "method": {"name": "Boltzmann equation at a constant relaxation time, on HSE06's bands with spin–orbit coupling, as our own script fitted them to its levels and r²SCAN's", "program": "The DFT code and BoltzTraP2 26.3.1", "known_error": "In our only tests with gaps over 1 eV in r²SCAN, on three oxides and TiCoSb, whose gaps reach 2.2 eV, it fell short of all 14 measured coefficients, typically by a third. Our checks add no k-points between the lines that a note describes, so a value can occasionally be off by several times what they show, above all where many bands cross near an edge, as in a supercell."}, "notes": ["Each mass is that of one parabolic band with as many holes and the same conductivity or Seebeck coefficient.", "The values without an axis are for grains of all orientations side by side. In so low a symmetry the axes are the conductivity's principal ones, which are found anew at each doping and temperature.", "While one sign of carrier conducts, the coefficient depends on how the relaxation time changes with energy, and not on its length. The second set of values has scattering in proportion to the density of states, which in doped crystals missed measurements by more, nearly always falling short, and sometimes had the wrong sign.", "Doping only moves the Fermi level in the static crystal's bands, which is crude at 10²¹ per cm³. Phonon drag and polarons are left out, and whether the crystal can be so doped or so heated isn't calculated.", "The remaining notes are on the crystal's structure and ground state.", "The gap in r²SCAN is typically 20 to 30% too narrow, by our tests."], "caution": "Some of these results are doubtful; see the notes after them.", "values": {"net_doping_per_cm3": [1e+18, 1e+19, 1e+20, 1e+21], "seebeck_coefficient_microvolt_per_K": {"300 K": [698, 500, 305, 132], "600 K": [794, 595, 397, 204], "900 K": [843, 644, 446, 250]}, "seebeck_coefficient_with_scattering_by_density_of_states_microvolt_per_K": {"300 K": [622, 424, 227, 42], "600 K": [726, 528, 330, 136], "900 K": [784, 586, 388, 193]}, "seebeck_coefficient_by_axis_microvolt_per_K": {"best conducting": {"300 K": [694, 496, 300, 125], "600 K": [787, 589, 391, 198], "900 K": [834, 635, 437, 241]}, "second": {"300 K": [685, 487, 292, 121], "600 K": [781, 583, 385, 192], "900 K": [841, 642, 444, 250]}, "third": {"300 K": [745, 547, 352, 173], "600 K": [827, 629, 430, 234], "900 K": [862, 664, 465, 267]}}, "conductivity_over_relaxation_time_1e18_per_ohm_m_s": {"300 K": [0.0039, 0.039, 0.37, 2.6], "600 K": [0.0017, 0.017, 0.17, 1.5], "900 K": [0.0011, 0.011, 0.11, 1.0]}, "conductivity_over_relaxation_time_by_axis_1e18_per_ohm_m_s": {"best conducting": {"300 K": [0.0055, 0.055, 0.52, 3.6], "600 K": [0.0023, 0.023, 0.23, 2.0], "900 K": [0.0015, 0.015, 0.15, 1.4]}, "second": {"300 K": [0.0044, 0.044, 0.41, 2.7], "600 K": [0.0017, 0.017, 0.17, 1.5], "900 K": [0.0011, 0.011, 0.11, 1.0]}, "third": {"300 K": [0.0017, 0.017, 0.17, 1.4], "600 K": [0.0011, 0.011, 0.11, 0.98], "900 K": [0.0008, 0.008, 0.08, 0.76]}}, "fermi_level_below_the_valence_band_top_eV": {"300 K": [-0.15, -0.09, -0.03, 0.03], "600 K": [-0.38, -0.27, -0.15, -0.02], "900 K": [-0.63, -0.45, -0.27, -0.09]}, "conductivity_mass_in_electron_masses": {"300 K": [7.2, 7.3, 7.6, 11], "600 K": [16, 17, 17, 19], "900 K": [25, 25, 25, 27]}, "seebeck_mass_in_electron_masses": {"300 K": [4.9, 4.9, 4.9, 5.1], "600 K": [5.1, 5.1, 5.1, 5.0], "900 K": [5.0, 5.0, 5.0, 4.9]}, "highest_power_factor_over_relaxation_time_1e10_W_per_m_K2_s": {"300 K": 5.0, "600 K": 6.1, "900 K": 6.5}, "doping_at_that_power_factor_per_cm3": {"300 K": 5e+20, "600 K": 1e+21, "900 K": 1e+21}, "seebeck_coefficient_at_that_power_factor_microvolt_per_K": {"300 K": 180, "600 K": 204, "900 K": 250}, "gap_of_these_bands_eV": 5.73}, "structure": {"cell": {"a": 17.579, "b": 5.732, "c": 7.698, "beta": 90.75}, "sites": [["Sr", "2a", 0, 0, 0], ["Sr", "2b", 0, 0.9354, 0.5], ["Sr", "4c", 0.1591, 0.5645, 0.9672], ["Sr", "4c", 0.1733, 0.5452, 0.5043], ["Y", "4c", 0.157, 0.0405, 0.2463], ["Al", "4c", 0.013, 0.5006, 0.2267], ["Al", "4c", 0.1907, 0.0522, 0.7561], ["O", "2a", 0, 0.5041, 0], ["O", "4c", 0.0432, 0.216, 0.272], ["O", "4c", 0.0706, 0.6139, 0.6918], ["O", "4c", 0.0883, 0.7041, 0.2589], ["O", "4c", 0.1371, 0.0327, 0.9482], ["O", "4c", 0.1591, 0.0401, 0.5372], ["O", "4c", 0.2399, 0.3199, 0.7668], ["O", "4c", 0.2394, 0.3292, 0.227]], "relaxed_in": "r²SCAN", "starting_structure": "a calculated one from the Materials Project"}, "ground_state": {"method": "r²SCAN", "program": "dft", "energy_above_hull_meV_per_atom": 0, "magnetic_order": "none"}, "notes_on_the_results": {"notes": ["The holes are so heavy that they may hop rather than move in bands, which the calculation assumes.", "The bands are r²SCAN's, corrected by a fit to HSE06's own levels at 36 k-points. Near the edges the fit misses a point that is left out of it by about 2 meV, on average.", "The bands have a gap of 5.73 eV.", "Within 0.3 eV of their top, the valence bands have maxima at the zone-boundary point k = (0, 0, 0.5) (one valley), at the zone-boundary point k = (0, 0, 0.5) (one valley, in one spin–orbit branch, 0.09 eV lower), at a point near k = (1, 0.33, −0.5) (2 valleys, 0.10 eV lower), at Γ (one valley, 0.17 eV lower) and further off at other points. Here k is in the reciprocal axes of the conventional cell. Valleys with a barrier of under 15 meV between them count as one. Where the coupling parts the spins, a valley that is named for a point may lie beside it. Where two bands cross, the interpolation can make the crossing look like a valley.", "The sums count the calculated bands' states within 1.2 eV of the band edges, with BoltzTraP2's limit on the Fermi function's argument (fd._FD_XMAX) set to 60. For the second set, our script finds the mean squared velocity at each energy in bins of 0.005 meV, on up to eight randomly shifted k-meshes.", "BoltzTraP2 interpolated the bands from 430 k-points that symmetry leaves distinct, and misses further points near the edges by about 1 meV. The crystal's lattice planes lie up to 8.8 Å apart, so each k-point near a band edge was put on a line of 16 across the zone, at right angles to those planes. As a check, the sums were repeated with lines of half as many, and with a Fourier series that is smoother from one line to the next, each time with other random shifts. That changes the given tables of Seebeck coefficients and conductivities by 5% or less, with a coefficient's size taken as at least 86 μV/K and at most 500.", "The highest power factor is sought among the dopings of 10¹⁷ to 10²¹ per cm³ that give the coefficient the carriers' own sign, and leave the Fermi level within 0.5 eV of the gap. At 600 and 900 K it is still rising at one of those limits."]}, "run_times": {"this_property": ["r²SCAN+SOC single point with band energies, 5 runs (27 atoms, 24 k-points): from 31 s (bands at 6 k-points) to 2.2 min (bands at 75 k-points) on 16 vCPUs (AMD EPYC), summing to 6.0 min.", "Gaussian-process model of a hybrid's correction to the bands, 3 runs: 1 to 2 s each on 4 vCPUs, summing to 5 s.", "HSE06+SOC single point with band energies, 4 runs (27 atoms, 15 k-points, light settings): from 91 s (bands at 6 k-points) to 2.4 min (bands at 9 k-points) on 32 vCPUs (AMD EPYC), summing to 7.7 min.", "r²SCAN+SOC single point with band energies, 4 runs (27 atoms, 24 k-points): from 5.0 min to 7.0 min (both of those: bands at 79 k-points) on 16 vCPUs (Intel Xeon), summing to 25 min.", "BoltzTraP2, band interpolation and Boltzmann transport, 3 runs (27 atoms, 44 bands): from 40 s (430 irreducible k-points) to 44 s (276 irreducible k-points) on 4 vCPUs (AMD EPYC), summing to 2.1 min.", "BoltzTraP2, band interpolation and search for valleys (27 atoms, 44 bands, 122 irreducible k-points): 3 s on 4 vCPUs (AMD EPYC).", "Together these used 12 vCPU-hours."]}}